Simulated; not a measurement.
{"formula": "AgFe3(SO4)2(OH)6", "space_group": "R-3m", "property": "lattice thermal conductivity", "of": {"temperature_K": 600}, "method": {"name": "the phonons' Boltzmann equation with three-phonon, four-phonon and isotope scattering but none by spins, and wave-like tunnelling between branches, on forces from r²SCAN+U", "program": "The DFT code, phono3py 4.13 and FourPhonon 1.3, with our own scripts for the force constants", "known_error": "In our tests near 300 K, some in PBEsol, crystals that were too anharmonic for this method or had imaginary modes came out at 0.3 to 4 times the measured value."}, "notes": ["Wavevectors q are in the reciprocal axes of the conventional cell.", "The remaining notes are on the crystal's structure and ground state.", "In our tests on oxides, the gap in r²SCAN with a U missed measured ones by 0.5 eV on average, and was about as often too wide as too narrow.", "r²SCAN+U can choose the wrong magnetic order, or give one to a crystal that really has none."], "caution": "Some of these results are doubtful; see the notes after them.", "structure": {"cell": {"a": 7.374, "c": 16.433}, "sites": [["Ag", "3a", 0, 0, 0], ["Fe", "9d", 0.5, 0, 0.5], ["H", "18h", 0.1377, 0.8623, 0.5571], ["S", "6c", 0, 0, 0.3132], ["O", "6c", 0, 0, 0.4025], ["O", "18h", 0.1097, 0.8903, 0.7166], ["O", "18h", 0.1252, 0.8748, 0.1325]], "relaxed_in": "r²SCAN+U (U = 2.5 eV on Fe)", "starting_structure": "a measured one from the Crystallography Open Database"}, "values": {}, "ground_state": {"method": "r²SCAN+U", "program": "dft", "energy_above_hull_meV_per_atom": 0, "magnetic_order": "antiferromagnetic"}, "notes_on_the_results": {"notes": ["The conductivity isn't settled, since the calculation gives its phonons a mean width of 19.6% of their frequencies, counting none as over 100%, which is too wide for the method, whose limit is 8%. That width may be the method's error, since the crystal has stiff bonds, with phonons up to 3553 cm⁻¹, and where such bonds swing, as in a molecular ion, this method can overstate four-phonon scattering. Without four-phonon scattering, whose calculated rates are unsure once they are so high, the mean width would be 5.4%. The fitted force constants give no imaginary phonon.", "The solution itself came to 1.11 W/(m K), as a mean over directions. That and the figures below may be far off, and count as no values. In our tests, crystals that were too anharmonic mostly came out at 0.4 to 0.9 times their measured conductivities, but CuI at 4 times. The force constants were fitted to the forces in 28 randomly displaced supercells, with Born charges found by perturbation theory with PBEsol+U, on the crystal as relaxed in that, with a U of 3.5 eV on Fe.", "By direction, the solution came to 1.23 W/(m K) in the plane of a and b, and 0.86 along c.", "The forces are those of the antiferromagnetic state that was calculated, at 0 K. Its spins then have less symmetry than the crystal, so the fit averages the force constants over their domains, and misses the harmonic forces by 7.2%. Heat that the spins carry is left out, and so is their scattering of phonons. That scattering would lower the lattice's part, above all where the spins are disordered. In our test at 300 K, MnF₂, MnO and MnTe, and NiO and Fe₂O₃ with a U, came out at 0.7 to 1.4 times their measured conductivities, but Cr₂O₃ at 3.4 times.", "The heat capacity is 3.34 MJ/(m³ K). In displacements as large as classical thermal motion's, the cubic forces are 22% of the harmonic ones. The strongest bonds set that figure, which says little of a loosely held atom. Over all the modes, most of which carry little heat, the phonons' widths are on average 19.6% of their frequencies, and would be 5.4% without four-phonon scattering. Four-phonon collisions make 21% of the scattering of those that carry the heat.", "Half of the heat is carried by phonons below 84 cm⁻¹, and nine tenths below 381, in a spectrum that reaches 3553 and whose widest gap runs from 1208 to 3507. Half is carried by free paths of over 2.1 nm, in modes that hold 1.5% of the heat capacity. Half is carried by phonons that are faster than 2.1 km/s, and half by those that live longer than 0.93 ps. These medians follow whichever modes still carry the heat, so more scattering can raise them.", "By frequency, in steps of 100 cm⁻¹ from zero, the shares of the heat are 64, 15, 6, 6, 4 and 2%, with 4% above 600. By branch, counted from the lowest at each wavevector, the first 6 carry 7, 10, 13, 9, 16 and 8%, and the other 72 together 38%.", "These are the 8 modes with the largest shares of the heat on this mesh of 225 wavevectors, each with its number of equivalent wavevectors, its frequency, speed and lifetime, and their joint share: branch 5 at q = (1/5, 0, 0), ×6, 70 cm⁻¹, 4.7 km/s, 1.2 ps, 5.0%; branch 1 at q = (0, 0, 1/3), ×2, 20 cm⁻¹, 2.8 km/s, 16 ps, 4.8%; branch 2 at q = (1/5, 0, 0), ×6, 32 cm⁻¹, 2.9 km/s, 3.0 ps, 4.7%; branch 3 at q = (0, 0, 1/3), ×2, 32 cm⁻¹, 4.5 km/s, 6.0 ps, 4.5%; branch 2 at q = (0, 0, 1/3), ×2, 21 cm⁻¹, 2.7 km/s, 10 ps, 3.0%; branch 5 at q = (0, 1/5, 1/3), ×6, 74 cm⁻¹, 4.0 km/s, 0.94 ps, 2.3%; branch 5 at q = (1/5, 0, 1/3), ×6, 75 cm⁻¹, 4.3 km/s, 0.67 ps, 1.9%; branch 6 at q = (1/5, 2/5, 1/3), ×12, 88 cm⁻¹, 2.6 km/s, 1.3 ps, 1.8%. The modes nearest Γ also stand for the longer waves that the mesh misses, so their shares, and those of the lowest frequencies, depend on the mesh. The four-phonon rates are sampled at random, so the lifetime and share of a mode that is scattered mostly that way can be far off.", "It would be 15% higher without four-phonon scattering, the same with one isotope of each element, and the same by relaxation times. Tunnelling between modes gives 58% of it, or 0.65 W/(m K), which is left out of the shares of the heat above. Our own correction for the longest sound waves, which phono3py's mesh samples poorly, gives 4% of the conductivity. In grains of 100 nm, whose walls scatter every phonon, it is 1.08 W/(m K), or 97% as much. That includes 0.65 W/(m K) of tunnelling, which was calculated again with the walls' scattering added to the modes' widths. Of the heat in those grains, tunnelling aside, half is carried below 85 cm⁻¹ and nine tenths below 390, and the lowest three branches carry 27%. With tunnelling, the conductivity within such a grain is 1.22 W/(m K) along a, 1.22 along b and 0.81 along c. Tunnelling isn't calculated again for the mean values without four-phonon scattering and with one isotope of each element, but is held at 0.65 W/(m K).", "By the fitted force constants, the lowest optical mode at Γ is 40 cm⁻¹, moving the atoms mostly perpendicular to c, with 79% of its kinetic energy on Ag; and the lowest mode of the waves that double the cell, at q = (1/2, 0, 1/2), is 34 cm⁻¹, moving the atoms mostly perpendicular to c, with 94% of its kinetic energy on Ag. Under 40 cm⁻¹ the fit can be off by tens of cm⁻¹, and can hide a weak instability. A mode can be low because its atoms are heavy, so these shares needn't show which atom is held most loosely.", "At 600 K its phonons are strongly damped. Heat then also shifts their frequencies, which is left out, and can change the value by a third or more. The widths and the four-phonon share may be too high, and the conductivity too low, since the crystal has stiff bonds, with phonons up to 3553 cm⁻¹, and where such bonds swing, as in a molecular ion, this method can overstate four-phonon scattering. Hydrogen's zero-point motion is large, and its effect on the force constants is left out. In our test, r²SCAN gave LiH 1.5 times its measured conductivity, and NaH 3 times a pressed pellet's.", "A separate calculation of its harmonic spectrum, by frozen waves, found no imaginary mode at its own wavevectors.", "The remaining notes are on the crystal's structure and ground state.", "A non-collinear magnetic order, of which none was calculated, is likely to be lower.", "In its magnetic order, a distortion shifts atoms by up to 0.06 Å, which is averaged out in the structure that is given."]}, "run_times": {"this_property": ["Drawing of randomly displaced supercells: 4 s on 4 vCPUs (AMD EPYC).", "r²SCAN+U single point, 32 runs (spin-polarised): from 21 s (156 atoms, 2 k-points) to 2.6 min (260 atoms, 6 k-points) on 16 vCPUs (AMD EPYC), summing to 32 min.", "PBEsol+U single point (52 atoms, 24 k-points, spin-polarised): 18 s on 16 vCPUs (AMD EPYC).", "PBEsol+U relaxation, 2 runs (52 atoms, spin-polarised): 51 s (24 k-points, 10 steps) and 51 s (90 k-points, 2 steps) on 16 vCPUs (AMD EPYC).", "PBEsol+U single point with band energies, 2 runs (52 atoms, 90 k-points, spin-polarised): 73 s (bands at 26 k-points) and 77 s (bands at 51 k-points) on 16 vCPUs (AMD EPYC).", "PBEsol+U DFPT permittivity and Born charges with their ground state (52 atoms, 36 k-points, further k-points of its own for the field's response, spin-polarised): 1.9 min on 16 vCPUs (AMD EPYC).", "phono3py and FourPhonon, phonon Boltzmann transport with three-phonon scattering and randomly sampled four-phonon processes, after a fit of force constants to given forces (26 atoms, 225 three-phonon q-points): 3.0 min on 16 vCPUs (Intel Xeon).", "Together these used 11 vCPU-hours."]}}